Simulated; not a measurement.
{"formula": "CuMoO4", "space_group": "P-1", "property": "magnetic ordering temperature, exchange couplings and magnons", "method": {"name": "r²SCAN fit to collinear orders' energies, with a classical Monte Carlo", "program": "The DFT code and UppASD 6.0.2", "known_error": "On insulators in our tests, it came within a quarter of the measured ordering temperature for 8 of 17, and was mostly too high."}, "notes": ["These values belong to the calculated collinear order, which may well not be the real one, and another order would have others.", "The couplings are from the energies of collinear orders, with the relaxed crystal held. 24 runs were made, in cells of up to 24 atoms. The k-meshes have 36 to 72 points.", "The Curie–Weiss temperature is much rougher than an ordering temperature, and can have the wrong sign where couplings compete.", "With the same couplings, quantum spins S would have mean-field and Curie–Weiss temperatures (S + 1)/S times as large as these classical ones.", "The remaining notes are on the crystal's structure and ground state.", "A non-collinear magnetic order, of which none was calculated, may be lower.", "r²SCAN can choose the wrong magnetic order, or give one to a crystal that really has none."], "caution": "Some of these results are doubtful; see the notes after them.", "values": {"neel_temperature_K": null}, "structure": {"cell": {"a": 4.743, "b": 4.86, "c": 5.881, "alpha": 88.53, "beta": 80.57, "gamma": 86.95}, "sites": [["Cu", "2i", 0.011, 0.2476, 0.3465], ["Mo", "2i", 0.464, 0.2565, 0.8247], ["O", "2i", 0.2337, 0.9027, 0.3795], ["O", "2i", 0.2482, 0.4317, 0.6466], ["O", "2i", 0.2807, 0.9543, 0.9085], ["O", "2i", 0.2885, 0.4261, 0.1225]], "relaxed_in": "r²SCAN", "starting_structure": "a measured one from the Crystallography Open Database"}, "ground_state": {"method": "r²SCAN", "program": "dft", "energy_above_hull_meV_per_atom": 0, "magnetic_order": "antiferromagnetic"}, "notes_on_the_results": {"notes": ["This fit gave KCuF₃ five times its measured temperature, so with spins on Cu none of the figures below is given as a value.", "They are fitted to E = −Σ J e·e over pairs of unit vectors, so a positive J favours parallel spins. There are 13 couplings, out to 6.9 Å, which take in those of longer bonds. Of the couplings, 2 are too small to tell from none, and taken as none. The fit has no separate term for 2 bonds within that reach. The fit misses the energies by 0.10 meV per spin, where those energies span 24 meV per spin. The spins are Cu 1.0 μB, by the orders' net moments.", "The chief couplings in meV, each with the first atom's number of such neighbours and how their spins lie: Cu–Cu +0.6 (1 at 2.97 Å, opposed), +0.14 (1 at 3.07 Å, parallel), +0.17 (1 at 4.72 Å, parallel), +0.40 (2 at 4.74 Å, opposed), −0.6 (2 at 4.86 Å, opposed), −10.7 (1 at 5.37 Å, opposed), −0.16 (2 at 5.88 Å, parallel), +0.7 (1 at 6.09 Å, parallel), −11.0 (1 at 6.22 Å, opposed), +0.44 (2 at 6.61 Å, parallel), −0.6 (2 at 6.92 Å, opposed).", "All of one atom's couplings add up to: Cu +24.2 meV. In such a sum each counts as positive where it favours this order. In the model, parallel spins lie 23 meV per spin above this order, with the structure held.", "Cooled in UppASD, the model ends in a spiral or canted state, 0.02 meV per spin below this order. That gain is 0.2% of the cooled state's energy. In that state the Cu–Cu pairs at 5.88 Å that are parallel in this order have a mean cosine of 0.00, and the Cu–Cu pairs at 6.92 Å that are opposed in this order have a mean cosine of −0.71. The gain is under twice what the fit misses its own energies by, so it doesn't show which state is really lower.", "In a classical Monte Carlo (UppASD) the cooled state orders at 34 K, against 94 K in mean field. That state isn't the collinear order that was calculated. In one direction the order has next to no stiffness, so the Monte Carlo's figure depends much on the shape of the sample that was simulated, and isn't given as a value. The Curie–Weiss temperature is −82 K.", "The remaining notes are on the crystal's structure and ground state.", "Without a U, the gap in r²SCAN of a compound with moments on an open d shell can be several times too narrow."]}, "run_times": {"this_property": ["r²SCAN single point, 22 runs (24 atoms, spin-polarised): from 8 s (36 k-points) to 41 s (40 k-points) on 16 vCPUs, summing to 5.8 min.", "r²SCAN single point, 2 runs (12 atoms, 72 k-points, spin-polarised): 25 to 58 s each on 4 vCPUs.", "UppASD, classical Heisenberg Monte Carlo temperature scan with the model's ground state and spin waves (4 spins and 32 couplings per cell, supercells of some thousands of spins): 54 s on 16 vCPUs (Intel Xeon).", "Together these used 1.9 vCPU-hours."]}}